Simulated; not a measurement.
{"formula": "LiBa4Pu3O12", "space_group": "C2/m", "property": "relaxed structure and formation energy", "method": {"name": "r²SCAN+U (U = 1 eV on Pu)", "program": "dft", "known_error": "On 18 oxides and halides of Np and Pu in our tests, each left out of the fit of its elements' energies, it missed measured formation enthalpies by 0.04 eV per atom on average, but, partly against estimated enthalpies, it put some halides 0.05 to 0.27 too low."}, "notes": ["A learned potential took the relaxation's first steps, and DFT finished it. No distortion of lower symmetry was looked for, except any that an order of spins or orbitals brings, so the crystal may be unstable against one.", "The values with spin–orbit coupling rest on a further run, with no atom moved and the spins started along c. All the others leave it out.", "The hull is built from a list of measured and predicted phases of these elements, in the same method. Most of those were relaxed by a learned potential and then loosely by DFT, which in a few left the potential's cell as it was.", "The energies of the metals with a U, and of O₂, F₂ and Cl₂, each have a shift that is fitted to measured formation enthalpies.", "The density takes Pu's mass number as 244.", "A label such as Ba1 counts that element's sites, in the structure's order.", "The formation energy is relative to bcc Li, bcc Ba, Pu's fitted energy and O₂'s fitted energy.", "The moments on plutonium are the spins alone, without the orbital moment, which opposes the spin and is usually as large or larger. The real moments on plutonium, and their order, may be quite different, or they may vanish.", "Plutonium has no stable isotope, so this crystal is radioactive.", "The formation energy isn't corrected for spin–orbit coupling.", "In our tests on NpO₂ and PuO₂, the gap in r²SCAN+U was 0.9 to 1.4 eV too narrow (against the measured gaps in McCleskey et al., J. Appl. Phys. 113, 013515, 2013).", "r²SCAN+U can choose the wrong magnetic order, or give one to a crystal that really has none."], "caution": "Some of these results are doubtful; see the notes after them.", "structure": {"cell": {"a": 8.625, "b": 12.278, "c": 7.475, "beta": 125.13}, "sites": [["Li", "2a", 0, 0, 0], ["Ba", "2c", 0, 0, 0.5], ["Ba", "2d", 0, 0.5, 0.5], ["Ba", "4e", 0.25, 0.25, 0], ["Pu", "2b", 0, 0.5, 0], ["Pu", "4f", 0.25, 0.25, 0.5], ["O", "4h", 0, 0.2195, 0.5], ["O", "4i", 0.2436, 0, 0.9477], ["O", "8j", 0.0868, 0.3732, 0.2462], ["O", "8j", 0.1603, 0.1357, 0.2678]], "relaxed_in": "r²SCAN+U (U = 1 eV on Pu)", "before_relaxation": {"source": "a calculated one from the Alexandria database", "space_group": "Im-3m", "cell": {"a": 8.687}, "sites": [["Li", "2a", 0, 0, 0], ["Ba", "8c", 0.25, 0.25, 0.25], ["Pu", "6b", 0, 0.5, 0.5], ["O", "12d", 0.25, 0, 0.5], ["O", "12e", 0.2668, 0, 0]]}}, "values": {"formation_energy_eV_per_atom": -3.103, "energy_above_hull_meV_per_atom": 0, "band_gap_eV": 1.47, "gap_is_direct": false, "least_direct_gap_eV": 1.55, "density_g_per_cm3": 7.59, "volume_Å3_per_atom": 16.18, "magnetic_order": "ferrimagnetic", "kind_of_order_is_decided_in_this_method": false, "net_moment_μB_per_formula_unit": 3.0, "band_gap_with_spin_orbit_eV": 1.57, "dimensions_of_bonding": 3, "is_polar": false, "nearest_neighbours_Å": {"Pu–O": 2.01, "Li–O": 2.35, "Ba–O": 2.69}, "neighbours": {"Li": "6 O at 2.35 Å [LiO₆ octahedron]", "Ba1": "12 O (4 at 2.69 to 2.74 and 8 at 3.23 to 3.31 Å) [distorted BaO₁₂ cuboctahedron]", "Ba2": "12 O (8 at 2.87 to 2.92 and 4 at 3.38 to 3.44 Å) [distorted BaO₁₂ cuboctahedron]", "Ba3": "12 O at 2.82 to 3.26 Å [distorted BaO₁₂ cuboctahedron]", "Pu1 and Pu2": "6 O at 2.01 to 2.19 Å [PuO₆ octahedron]", "O1": "2 Pu at 2.19 Å (160° apart) and 4 Ba (1 at 2.69, 2 at 3.08 and 1 at 3.44 Å)", "O2": "1 Pu at 2.01 Å, 1 Li at 2.35 Å and 4 Ba (1 at 2.74, 2 at 3.09 and 1 at 3.38 Å)", "O3": "2 Pu at 2.19 Å (163° apart) and 4 Ba (2 at 2.82 to 2.87 and 2 at 3.26 to 3.31 Å)", "O4": "1 Pu at 2.01 Å, 1 Li at 2.35 Å and 4 Ba at 2.89 to 3.23 Å"}, "shortest_distances_of_other_pairs_Å": {"Li–Ba": 3.74, "Ba–Pu": 3.74}, "lowest_mixture_of_other_formulas": [{"formula": "BaPuO3", "space_group": "Pnma", "share_of_atoms": 0.5, "formation_energy_eV_per_atom": -3.381, "structure_is_from": "the Materials Project"}, {"formula": "LiBa2PuO6", "space_group": "C2/m", "share_of_atoms": 0.5, "formation_energy_eV_per_atom": -2.814, "structure_is_from": "Alexandria"}], "energy_above_that_mixture_meV_per_atom": -6}, "notes_on_the_results": {"notes": ["The crystal's relaxation began in space group Im-3m with 20 atoms in the primitive cell, and didn't keep that symmetry.", "Through its 6 O, Li shares faces with 8 Ba, and corners with 6 Pu. Through its 12 O, each Ba shares faces with 2 Li, 6 Ba and 6 Pu, and corners with 12 Ba. Through its 6 O, each Pu shares faces with 8 Ba, and corners with 2 Li and 4 Pu (Pu–O–Pu 160 to 163°).", "Another structure of this formula, one from Alexandria in space group Im-3m, lies 11 meV per atom above the crystal.", "The magnetic order is undecided, since most of the net moment is that of Pu spins, alone or in chains or layers, on which the other spins' couplings largely cancel, and no order was obtained that differs only in that these alternate.", "The pattern of the opposed spins is in doubt, since the order that was lowest in rougher runs seems to lack a change of structure by which the ground state gained.", "Occupations of the f shells' natural orbitals, out of 1 for each spin, with U = 1 eV on Pu: Pu2, majority 0.99 × 2, 0.98, 0.49, 0.26, 0.23, 0.10 and minority 0.27, 0.17 × 2, 0.09, 0.07, 0.05, 0.00; Pu1, majority 0.99 × 2, 0.98, 0.48, 0.26, 0.23, 0.09 and minority 0.27, 0.17 × 2, 0.10, 0.07, 0.06, 0.00. These 5f orbitals are found without spin–orbit coupling, which would mix them, so the real states are combinations of them.", "The electrons with a U may settle in several states, and this is the lowest that a search found in this cell. The orbitals with a U have less symmetry than the starting structure, and the atoms were free to follow. An order of f orbitals can distort a crystal far more here than it really does.", "The band gap is indirect, from Γ to the zone-boundary point k = (0, 1, 0.5). Both edges of the gap belong to the majority spin. The least direct gap within one spin lies at Γ. Here k is in the reciprocal axes of the conventional cell."]}, "run_times": {"relaxation_and_ground_state": ["The learned potential PET-OMat, first guess at the structure, which DFT may not use (20 atoms): 12 s on 4 vCPUs (Intel Xeon).", "r²SCAN+U single point, 22 runs: from 19 s to 3.6 min (both of those: 20 atoms, 3×3×3 k-mesh, spin-polarised) on 4 vCPUs (Intel Xeon), summing to 26 min.", "r²SCAN+U single point, 15 runs (spin-polarised): from 20 s (20 atoms, 3×3×3 k-mesh, light settings) to 2.0 min (20 atoms, 108 k-points) on 16 vCPUs, summing to 12 min.", "r²SCAN+U search for the lowest filling of the orbitals, 4 runs (20 atoms, spin-polarised, light settings): from 48 s (8 k-points) to 5.4 min (2×2×2 k-mesh) on 4 vCPUs (Intel Xeon), summing to 13 min.", "r²SCAN+U relaxation (20 atoms, 3×3×3 k-mesh, spin-polarised, 6 steps): 3.7 min on 4 vCPUs (Intel Xeon).", "r²SCAN+U relaxation, 8 runs (spin-polarised): from 46 s (20 atoms, 108 k-points, 2 steps) to 9.4 min (20 atoms, 108 k-points, 15 steps) on 16 vCPUs, summing to 28 min.", "r²SCAN+U single point with band energies, 3 runs (20 atoms, spin-polarised): from 21 s (3×3×3 k-mesh, bands at 16 k-points) to 60 s (108 k-points, bands at 86 k-points) on 16 vCPUs (AMD EPYC), summing to 2.2 min.", "r²SCAN+U+SOC single point with band energies, 2 runs (20 atoms, 3×3×3 k-mesh): 4.7 min (bands at 16 k-points) and 13 min (with a search for the band edges over many further k-points) on 16 vCPUs (Intel Xeon).", "Together these used 19 vCPU-hours."]}}